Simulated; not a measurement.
{"material": "amorphous SiO₂/largely crystalline HfO₂ with an oxide layer of 50% Nd and 50% Sc, at 3.6×10¹⁴ cations/cm²", "family": "thinner and thicker dipole layers between amorphous silica and largely crystalline hafnia", "design": {"dopant": "Sc", "codopant": "Nd", "share": 50, "cations": 4}, "added_cations_1e14_per_cm2": {"Nd": 1.81, "Sc": 1.81}, "method": "Learned potentials made this structure. NEP89 quenched the two films, and PET-MAD relaxed them, and then, with every mass set to 25 u, melted the middle of the stack at 5000 K, held it at 3200 K for 4.5 ps, cooled it to 1400 K in 9 ps and then to 100 K, and relaxed it. r²SCAN in our DFT code at 500 eV (PAW, Γ point, dipole correction) then relaxed it for up to 12 steps, towards 0.12 eV/Å. Atoms tagged 0 stayed where the potentials put them, and those tagged 2 moved as one body. The undoped stacks' and crystalline oxides' values were calculated beforehand in our DFT code, with the same PAW files. A threshold shift is the vacuum step of a blank, which is the same stack with a layer of HfO₂, less this stack's. The learned potential is poor for open 4f shells, so it melted La in place of Nd, and only the DFT relaxation tells the two apart. There Nd is trivalent, with its 4f electrons held in the core, so their levels are left out of the gap. The blank's layer has as many cations as this one. What HSE06 adds to the blank is taken from a blank with eight. No cell was tested for whether bonds still join the silica to the hafnia.", "check_against_measurements": "At this dose the method failed its check. With La, Al and Y, mean shifts from the blank were 0.165 V off, where predicting no shift gives 0.166, though the three came out in the measured order. From the stack with no layer, which wasn't the check's zero, they were 0.05 V off. The measured values were interpolated or scaled from other doses, and the other elements and quantities are unchecked at this one. No measured shift was compared for Nd. Measured with Sc alone, in other stacks: −0.05 V for a whole film of its oxide, with fixed charge taken out (Adachi et al., ECS Transactions 11(4), 157, 2007).", "limits": "There is no silicon channel, gate metal or fixed charge, and the layer was put at the interface by hand. The potentials have no explicit long-range electrostatics. PET-MAD's energies favour large dipoles more than r²SCAN's do, so it probably exaggerates differences between layers. The slab's free faces can set its gap. The melt's height is fixed by an assumed volume for each oxide, which the added thickness mostly repeats.", "note": "This is one small glass. Its step scatters from glass to glass by 0.6 to 1.2 V, depending on the layer, so only the mean of many is a prediction. A state's shares are as our DFT code divides it among the atoms, and another division would give other shares.", "caution": "Some of these results are doubtful; see the notes after them.", "zero_of_the_shifts": "The blank only adds HfO₂ to HfO₂, which should shift nothing, yet its vacuum step lies 0.21 ± 0.05 V from that of the stack with no layer, for an unknown cause. So the zero of these shifts is unsure by about that much, and those from the blank were mostly more negative than the measured ones.", "threshold_shift_of_all_cells_V": {"mean": -0.239, "standard_error": 0.07, "cells": 127, "mean_from_the_stack_with_no_layer": -0.028}, "r2SCAN": {"vacuum_step_hafnia_less_silica_eV": -0.063, "slab_gap_eV": 3.413, "highest_filled_state_shares": {"O": 0.96, "Si": 0.0, "Hf": 0.04, "Sc": 0.0, "Nd": 0.0}, "lowest_empty_state_shares": {"O": 0.4, "Si": 0.0, "Hf": 0.49, "Sc": 0.11, "Nd": 0.0}, "threshold_shift_V": -1.359, "largest_force_left_eV_per_angstrom": 0.093, "dopants": {"Nd": {"effective_coordination_number": 5.6, "oxygen_bond_angstrom": 2.389, "share_of_its_oxygens_on_Si": 0.73, "share_of_its_oxygens_on_Hf": 0.45}, "Sc": {"effective_coordination_number": 5.01, "oxygen_bond_angstrom": 2.106, "share_of_its_oxygens_on_Si": 0.09, "share_of_its_oxygens_on_Hf": 0.91}}, "Si_O_Si_bridges": 42, "oxygens_on_one_Si": 12, "O_O_bonds": 0}, "HSE06_on_that_structure": {"vacuum_step_hafnia_less_silica_eV": -0.128, "slab_gap_eV": 4.509}, "structure_from_the_learned_potentials": {"cell_angstrom": [10.5, 10.5, 28.0], "elements": "O Si Si Si O O O Si O O O O O O O Si O O Si Si O O Si O O Si O O Si O Si O Si O Si O O O Si O O O O O Si Si O O O Si O O O O Si O O Si O O O O O Si O Si O Si Si Si O O O O Hf O O O Hf Hf O Hf O Hf Hf O O Hf O O O O Hf O O O O Hf Hf O O O Hf O O Hf O O O O Hf O Hf Hf O O Hf Hf Hf O O O O O O O O O Hf O O Hf Hf Hf Hf O O O O Hf O O O O Sc Nd Sc O Nd O O O O O", "tags": "0001010110010101001110110111000101111000000100001001010101111010110001011212121111122222121211121222222211212221121212112122121111212212112221111111111111", "positions_angstrom": [[7.743, 0.365, 5.603], [9.655, 6.299, 8.222], [7.18, 1.645, 6.478], [8.214, 6.189, 10.929], [1.966, 5.513, 5.805], [2.648, 4.028, 9.692], [10.245, 7.582, 7.437], [3.2, 9.275, 10.128], [2.321, 8.781, 11.385], [6.762, 8.245, 5.409], [7.498, 1.3, 8.056], [1.296, 0.987, 11.241], [8.402, 5.485, 7.571], [5.686, 2.007, 11.177], [0.429, 5.288, 8.143], [2.211, 8.51, 12.995], [3.124, 0.401, 6.83], [3.268, 7.054, 7.568], [5.308, 6.984, 10.83], [5.865, 10.472, 13.854], [6.908, 7.19, 10.95], [9.973, 4.476, 5.852], [4.619, 6.619, 13.771], [4.796, 6.192, 12.172], [5.882, 6.712, 7.396], [0.226, 6.181, 12.566], [3.422, 1.362, 12.922], [6.809, 10.38, 10.218], [1.796, 0.036, 7.7], [5.55, 1.588, 6.279], [4.544, 6.226, 8.154], [4.52, 8.286, 10.238], [3.195, 3.532, 8.246], [9.174, 6.682, 9.699], [1.444, 4.106, 10.741], [3.53, 7.804, 13.665], [0.958, 5.562, 11.217], [1.057, 1.199, 8.594], [6.973, 10.341, 8.605], [4.412, 6.795, 5.269], [4.245, 4.676, 7.772], [9.366, 8.758, 5.417], [4.045, 2.17, 8.355], [4.664, 10.306, 14.918], [7.913, 9.271, 5.998], [8.308, 4.665, 6.174], [7.144, 5.593, 5.37], [2.264, 9.379, 8.745], [8.908, 2.64, 13.502], [2.872, 6.86, 5.99], [5.365, 10.351, 8.247], [4.894, 5.943, 9.69], [7.734, 9.245, 7.646], [3.928, 0.211, 10.357], [6.051, 6.814, 5.784], [9.376, 0.936, 10.182], [7.751, 3.126, 6.148], [1.946, 1.77, 12.473], [9.148, 6.446, 12.266], [9.79, 9.437, 17.258], [0.767, 5.853, 16.954], [1.903, 3.441, 7.234], [7.785, 4.646, 10.886], [0.908, 4.65, 6.711], [2.124, 3.373, 12.059], [5.408, 0.419, 11.0], [0.64, 10.018, 6.728], [0.274, 8.526, 6.237], [4.538, 0.976, 7.397], [0.34, 1.479, 10.005], [1.712, 7.989, 5.599], [0.209, 3.134, 10.286], [3.71, 2.602, 15.215], [2.187, 5.882, 20.909], [7.017, 2.426, 18.553], [10.16, 2.386, 20.703], [3.723, 10.128, 18.064], [2.188, 9.382, 20.912], [10.016, 4.247, 17.701], [2.157, 5.896, 18.408], [5.452, 10.037, 12.357], [2.916, 0.721, 14.967], [6.463, 4.18, 14.479], [3.654, 9.381, 22.31], [6.318, 0.638, 21.208], [7.433, 2.389, 20.91], [4.906, 5.887, 20.726], [6.318, 7.636, 21.208], [3.713, 4.761, 17.769], [4.949, 0.635, 22.682], [6.098, 6.962, 14.337], [7.764, 4.138, 22.726], [10.306, 0.999, 17.267], [8.667, 7.438, 15.761], [8.793, 5.754, 17.925], [7.431, 9.388, 20.913], [1.585, 0.121, 16.509], [3.654, 2.38, 22.31], [8.91, 2.386, 22.29], [10.203, 7.636, 22.657], [7.762, 0.639, 22.725], [10.159, 5.885, 20.703], [3.652, 5.881, 22.308], [4.905, 9.386, 20.727], [1.094, 7.712, 18.828], [10.439, 3.367, 14.52], [2.506, 7.63, 22.726], [0.447, 2.785, 16.428], [2.506, 4.131, 22.726], [4.949, 7.632, 22.683], [1.074, 0.631, 21.191], [3.725, 7.293, 18.423], [5.283, 5.957, 18.601], [1.074, 4.131, 21.188], [0.903, 0.58, 18.976], [2.505, 0.631, 22.731], [7.389, 5.859, 15.418], [8.91, 5.885, 22.29], [8.127, 9.406, 15.909], [1.04, 4.298, 19.024], [10.204, 4.133, 22.659], [6.241, 1.593, 13.799], [10.201, 0.636, 22.658], [4.949, 4.135, 22.684], [6.295, 4.17, 19.104], [4.906, 2.388, 20.727], [8.686, 0.967, 15.944], [0.373, 5.058, 13.716], [1.915, 9.564, 18.274], [6.305, 7.61, 19.095], [2.188, 2.38, 20.912], [7.5, 2.514, 15.058], [1.073, 7.632, 21.188], [8.909, 9.386, 22.29], [5.435, 9.374, 18.564], [7.432, 5.886, 20.911], [8.985, 2.48, 18.184], [6.371, 0.617, 19.062], [7.764, 7.636, 22.725], [6.318, 4.137, 21.209], [10.159, 9.386, 20.703], [6.561, 9.314, 16.96], [6.294, 2.65, 16.73], [6.044, 5.65, 16.768], [9.886, 7.294, 17.49], [8.038, 2.434, 11.206], [4.647, 4.084, 16.082], [7.264, 9.762, 14.19], [4.648, 3.4, 12.919], [1.149, 1.844, 13.896], [8.829, 4.168, 15.693], [0.927, 7.515, 13.101], [1.962, 9.832, 13.833], [4.021, 5.288, 14.49]]}, "structure_after_r2SCAN": {"cell_angstrom": [10.5, 10.5, 28.0], "elements": "O Si Si Si O O O Si O O O O O O O Si O O Si Si O O Si O O Si O O Si O Si O Si O Si O O O Si O O O O O Si Si O O O Si O O O O Si O O Si O O O O O Si O Si O Si Si Si O O O O Hf O O O Hf Hf O Hf O Hf Hf O O Hf O O O O Hf O O O O Hf Hf O O O Hf O O Hf O O O O Hf O Hf Hf O O Hf Hf Hf O O O O O O O O O Hf O O Hf Hf Hf Hf O O O O Hf O O O O Sc Nd Sc O Nd O O O O O", "tags": "0001010110010101001110110111000101111000000100001001010101111010110001011212121111122222121211121222222211212221121212112122121111212212112221111111111111", "positions_angstrom": [[7.743, 0.365, 5.603], [9.655, 6.299, 8.222], [7.18, 1.645, 6.478], [8.208, 6.239, 10.917], [1.966, 5.513, 5.805], [2.66, 4.058, 9.681], [10.245, 7.582, 7.437], [3.17, 9.317, 10.163], [2.252, 8.913, 11.423], [6.762, 8.245, 5.409], [7.498, 1.3, 8.056], [1.213, 1.045, 11.248], [8.402, 5.485, 7.571], [5.676, 2.062, 11.256], [0.429, 5.288, 8.143], [2.164, 8.574, 13.024], [3.124, 0.401, 6.83], [3.268, 7.054, 7.568], [5.279, 6.994, 10.86], [5.701, 10.556, 13.921], [6.88, 7.209, 10.96], [9.973, 4.476, 5.852], [4.551, 6.659, 13.769], [4.776, 6.174, 12.189], [5.882, 6.712, 7.396], [0.217, 6.197, 12.539], [3.295, 1.385, 12.999], [6.771, 10.422, 10.224], [1.796, 0.036, 7.7], [5.55, 1.588, 6.279], [4.544, 6.226, 8.154], [4.458, 8.297, 10.32], [3.195, 3.532, 8.246], [9.154, 6.73, 9.673], [1.454, 4.141, 10.728], [3.524, 7.892, 13.615], [0.975, 5.603, 11.193], [1.057, 1.199, 8.594], [6.973, 10.341, 8.605], [4.412, 6.795, 5.269], [4.245, 4.676, 7.772], [9.366, 8.758, 5.417], [4.045, 2.17, 8.355], [4.485, 10.353, 14.966], [7.913, 9.271, 5.998], [8.308, 4.665, 6.174], [7.144, 5.593, 5.37], [2.264, 9.379, 8.745], [8.68, 2.724, 13.493], [2.872, 6.86, 5.99], [5.365, 10.351, 8.247], [4.886, 5.981, 9.69], [7.734, 9.245, 7.646], [3.918, 0.254, 10.351], [6.051, 6.814, 5.784], [9.309, 1.061, 10.138], [7.751, 3.126, 6.148], [1.846, 1.82, 12.492], [9.158, 6.528, 12.226], [9.581, 9.637, 17.368], [0.545, 6.121, 17.048], [1.903, 3.441, 7.234], [7.814, 4.692, 10.862], [0.908, 4.65, 6.711], [2.122, 3.403, 12.049], [5.385, 0.48, 11.027], [0.64, 10.018, 6.728], [0.274, 8.526, 6.237], [4.538, 0.976, 7.397], [0.296, 1.538, 9.981], [1.712, 7.989, 5.599], [0.22, 3.194, 10.243], [3.572, 2.698, 15.264], [1.937, 6.176, 20.986], [6.864, 2.725, 18.673], [9.91, 2.68, 20.78], [3.564, 10.386, 18.102], [1.938, 9.676, 20.989], [9.876, 4.421, 17.685], [1.929, 6.152, 18.507], [5.37, 10.127, 12.399], [2.76, 0.788, 15.039], [6.264, 4.294, 14.588], [3.403, 9.675, 22.387], [6.068, 0.932, 21.285], [7.183, 2.683, 20.988], [4.655, 6.181, 20.803], [6.068, 7.93, 21.285], [3.48, 5.036, 17.816], [4.698, 0.929, 22.76], [6.005, 7.023, 14.373], [7.514, 4.432, 22.804], [10.146, 1.164, 17.343], [8.445, 7.623, 15.905], [8.545, 5.844, 17.894], [7.18, 9.681, 20.99], [1.406, 0.258, 16.595], [3.403, 2.674, 22.387], [8.66, 2.68, 22.368], [9.952, 7.93, 22.734], [7.512, 0.933, 22.802], [9.909, 6.179, 20.78], [3.402, 6.175, 22.385], [4.655, 9.68, 20.804], [0.846, 7.956, 18.942], [10.24, 3.405, 14.511], [2.255, 7.924, 22.803], [0.298, 2.939, 16.437], [2.255, 4.425, 22.803], [4.699, 7.926, 22.76], [0.824, 0.925, 21.268], [3.458, 7.573, 18.503], [5.043, 6.225, 18.66], [0.823, 4.425, 21.265], [0.741, 0.809, 19.048], [2.255, 0.925, 22.808], [7.247, 5.986, 15.559], [8.66, 6.179, 22.367], [7.972, 9.604, 15.989], [0.809, 4.543, 19.093], [9.954, 4.427, 22.736], [6.022, 1.688, 13.936], [9.951, 0.93, 22.735], [4.699, 4.429, 22.761], [6.057, 4.452, 19.182], [4.656, 2.682, 20.804], [8.565, 1.155, 15.958], [0.293, 5.027, 13.653], [1.778, 9.773, 18.401], [6.062, 7.882, 19.156], [1.938, 2.674, 20.989], [7.302, 2.646, 15.141], [0.823, 7.926, 21.265], [8.659, 9.679, 22.368], [5.284, 9.69, 18.649], [7.182, 6.18, 20.988], [8.818, 2.686, 18.225], [6.172, 0.932, 19.15], [7.513, 7.93, 22.802], [6.068, 4.431, 21.286], [9.908, 9.68, 20.78], [6.415, 9.629, 17.052], [6.148, 2.862, 16.833], [5.823, 5.849, 16.842], [9.622, 7.487, 17.662], [7.975, 2.509, 11.233], [4.46, 4.236, 16.174], [7.108, 9.873, 14.262], [4.514, 3.407, 13.087], [0.987, 1.914, 13.874], [8.677, 4.303, 15.676], [0.953, 7.493, 13.109], [1.846, 9.845, 13.926], [3.882, 5.364, 14.492]]}, "notes_on_the_results": {"known_limit": "Where our DFT code holds a lanthanide's 4f shell in the core, it uses pslibrary's PAW files with an added f projector. That projector was set by agreement with VASP, so a repeat in VASP isn't wholly independent. "}, "run_times": ["melt and quench of 2 cells with the learned potential PET-MAD, 64 runs (154 atoms): 2,997 to 4,966 s each on 4 vCPUs (AMD EPYC, Intel Xeon).", "r²SCAN relaxation in our DFT code, 128 runs (154 atoms): 98 to 805 s each on 16 vCPUs (AMD EPYC, Intel Xeon).", "HSE06 single point in our DFT code, 4 runs (154 atoms): 372 to 585 s each on 16 vCPUs (AMD EPYC)."]}